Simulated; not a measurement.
{"formula": "CaBi2(O2)(PO4)2", "space_group": "Fdd2", "property": "band gap under pressure", "method": {"name": "r²SCAN, from cells of slightly less and more volume with the shape and atoms relaxed, at 0 K", "program": "dft", "known_error": "In our tests of r²SCAN on nine mostly stiff crystals without moments, the gap's dE/d ln V was on average 1.0 eV from the measured one and its dE/dP 7 meV per GPa, though a soft crystal's error per GPa can be many times that."}, "notes": ["The slopes leave out spin–orbit coupling, which can change them.", "The remaining notes are on the crystal's structure and ground state.", "The gap in r²SCAN is typically 20 to 30% too narrow, by our tests.", "With spin–orbit coupling a gap in r²SCAN is usually too narrow, so it needn't be nearer the real one than the gap without."], "caution": "Some of these results are doubtful; see the notes after them.", "values": {"gap_slope_with_pressure_meV_per_GPa": null, "gap_slope_with_log_volume_eV": null, "least_direct_gap_slope_with_log_volume_eV": null, "hydrostatic_bulk_modulus_GPa": 77.8}, "structure": {"cell": {"a": 13.73, "b": 15.529, "c": 8.066}, "sites": [["Ca", "8a", 0, 0, 0], ["Bi", "16b", 0.1198, 0.1256, 0.5861], ["P", "16b", 0.0143, 0.3047, 0.4495], ["O", "16b", -0.0036, 0.4535, 0.9493], ["O", "16b", 0.0128, 0.1231, 0.8272], ["O", "16b", 0.0266, 0.3507, 0.6186], ["O", "16b", 0.0693, 0.2622, 0.9673], ["O", "16b", 0.1072, 0.2567, 0.3993]], "relaxed_in": "r²SCAN", "starting_structure": "a calculated one from the Alexandria database"}, "ground_state": {"method": "r²SCAN", "program": "dft", "energy_above_hull_meV_per_atom": 125, "band_gap_eV": 2.19, "band_gap_with_spin_orbit_eV": 1.77, "magnetic_order": "none"}, "notes_on_the_results": {"notes": ["With 2% less and more volume (steps of 0.02 in ln V), and the shape and atoms relaxed, the pressure changes by +1.61 and −1.51 GPa, which is a bulk modulus of 77.8 GPa. Each 1% of volume changes a by 0.55%, b by 0.11% and c by 0.34%.", "The r²SCAN gap changes by +21 meV when squeezed and by +2 meV when stretched. Those make no single slope. The squeezed side alone gives a dE/d ln V of −1.06 eV and the stretched side 0.12, and neither counts as a result.", "The least direct gap changes by +21 meV when squeezed and by +2 meV when stretched. Those make no single slope. The squeezed side alone gives a dE/d ln V of −1.06 eV and the stretched side 0.12, and neither counts as a result.", "Its elastic constants didn't settle whether the structure is mechanically stable, and these results are for it with its symmetry kept."]}, "run_times": {"this_property": ["r²SCAN relaxation in a fixed cell, 6 runs (30 atoms, 96 k-points): from 38 s (7 steps) to 79 s (6 steps) on 16 vCPUs, summing to 6.1 min.", "r²SCAN single point with band energies, 3 runs (30 atoms, 3×3×3 k-mesh, bands at 35 k-points): 10 to 39 s each on 16 vCPUs, summing to 69 s.", "Together these used 1.9 vCPU-hours."]}}